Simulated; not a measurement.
{"formula": "ZnSb", "space_group": "Pbca", "property": "the elastic constants, and the bulk, shear and Young's moduli", "method": {"name": "small strains, starting from the crystal as relaxed in r²SCAN+D3", "program": "our DFT code", "run_in": "r²SCAN+D3", "as_run": ["Our DFT code strained the relaxed crystal, in r²SCAN+D3."], "in_general": "The cell is strained slightly along each independent direction, its atoms are relaxed, and the elastic constants are read from the stresses, in the ground state's own method and magnetic order. The moduli are Hill's means for a dense polycrystal at 0 K. They say how a perfect crystal gives at first, and nothing of when it yields or breaks. Our DFT code, VASP or ABINIT gives the forces and stresses, and our own scripts fit the constants to them. Outside our DFT code they also relax the atoms, and they correct VASP's stress for its cutoff."}, "notes": ["Our DFT code strained the relaxed crystal, in r²SCAN+D3."], "structure": {"cell": {"a": 6.172, "b": 7.676, "c": 8.075}, "sites": [["Zn", "8c", 0.0377, 0.1044, 0.1272], ["Sb", "8c", 0.1424, 0.5837, 0.8912]], "relaxed_in": "r²SCAN+D3", "starting_structure": "a measured one from the Crystallography Open Database"}, "values": {"bulk_modulus_in_GPa": 59, "shear_modulus_in_GPa": 36, "Young's_modulus_in_GPa": 90}, "notes_on_the_results": {"notes": ["Elastic constants in GPa (atoms relaxed under strains of about 1%, x along a and y in the plane of a and b): C₁₁ = 106, C₁₂ = 34.6, C₁₃ = 35.0, C₂₂ = 117, C₂₃ = 31.2, C₃₃ = 106, C₄₄ = 23.0, C₅₅ = 49.2, C₆₆ = 39.3.", "A polycrystal, by Hill's mean: bulk modulus 58.8 GPa, shear modulus 36.3 GPa, Young's modulus 90.4 GPa, Poisson's ratio 0.24."]}, "run_times": {"this_calculation": ["Our DFT code, r²SCAN+D3 relaxation in a fixed cell for the elastic constants, 7 runs (16 atoms, 160 k-points): from 36 s (4 steps) to 2.5 min (5 steps) on 16 vCPUs, summing to 11 min."]}}